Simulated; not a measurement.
{"formula": "AgInSeS", "space_group": "Cc", "property": "surface energy and band edges", "of": {"face": "(1 1 -1)", "terminations": ["S, with In at 0.54 Å beneath it as cut", "Ag, with S at 0.58 Å beneath it as cut"]}, "method": {"name": "r²SCAN+rVV10 on a slab, with HSE06 for the band edges that are marked so", "program": "dft", "known_error": "In our tests on ten faces, ionisation energies were on average 0.4 eV off in HSE06 and 0.8 in r²SCAN, and up to 1.1 and 1.7 too low (MgO), and seven faces' affinities 0.3 and 0.4 eV off on average, and up to 0.9 and 1.2; the surface energy is untested."}, "notes": ["The cut breaks 5.1 Ag–S (2.50 to 2.54 Å), 2.6 Ag–Se (2.70 Å) and 2.6 In–S (2.48 Å) bonds per nm², for the two new faces together.", "The slab's two sides differ, so its energy and stress are their means, and any pair of numbers is in the order of the terminations.", "The slab is bare and stoichiometric. A learned potential (PET-OMat) chose its cut and starting positions, from which r²SCAN+rVV10 relaxed it, with its middle held. A reconstruction may have been missed.", "The remaining notes are on the crystal's structure and ground state.", "r²SCAN+rVV10 puts Cu's and Ag's filled d levels too high, so such a compound's gap is typically 0.6 to 1.1 eV too narrow, and can close."], "structure": {"cell": {"a": 8.453, "b": 8.481, "c": 7.111, "beta": 126.01}, "sites": [["Ag", "4a", 0, 0.1519, 0], ["In", "4a", 0.0113, 0.3753, 0.504], ["Se", "4a", 0.1328, 0.1187, 0.746], ["S", "4a", 0.1329, 0.3884, 0.2602]], "relaxed_in": "r²SCAN+rVV10", "starting_structure": "a calculated one from the Open Quantum Materials Database", "slab": {"atoms": 32, "thickness_A": 21.2, "surface_cell": {"a": 5.99, "b": 7.15, "gamma": 114.6}}}, "values": {"mean_surface_energy_J_per_m2": 0.52, "ionisation_energy_eV": [5.9, 5.67], "electron_affinity_eV": [5.29, 5.06], "ionisation_energy_hse06_eV": [6.29, 6.02], "electron_affinity_hse06_eV": [5.07, 4.8], "mean_tensile_surface_stress_averaged_over_directions_N_per_m": -0.1, "outer_atoms_move_out_from_slab_middle_A": [{"S": -0.12}, {"Ag": -0.79}]}, "ground_state": {"method": "r²SCAN+rVV10", "program": "dft", "energy_above_hull_meV_per_atom": 5, "magnetic_order": "none"}, "notes_on_the_results": {"notes": ["Another cut of this face gives 0.5 J/m², as the mean of its two sides."]}, "run_times": {"this_property": ["The learned potential PET-OMat, first guess at the structure, which DFT may not use (8 atoms): 12 s on 4 vCPUs (AMD EPYC).", "The learned potential PET-OMat, screening and relaxations of candidate slabs, 3 runs (at most 128 atoms): from 37 s (1 face) to 4.9 min (13 faces) on 16 vCPUs (AMD EPYC), summing to 6.3 min.", "r²SCAN+rVV10 single point, 20 runs (cell with vacuum): from 15 s (24 atoms, 9 k-points) to 41 s (40 atoms, 16 k-points) on 16 vCPUs, summing to 9.3 min.", "r²SCAN+rVV10 single point, 5 runs: from 18 s (8 atoms, 128 k-points) to 58 s (24 atoms, 9 k-points, cell with vacuum) on 4 vCPUs (AMD EPYC), summing to 3.2 min.", "r²SCAN+rVV10 relaxation in a fixed cell, 12 runs (16 k-points, cell with vacuum): from 33 s (24 atoms, 5 steps) to 80 s (40 atoms, 6 steps) on 16 vCPUs, summing to 9.6 min.", "r²SCAN+rVV10 single point with band energies, 6 runs (cell with vacuum): from 60 s (32 atoms, 20 k-points, bands at 29 k-points) to 94 s (40 atoms, 16 k-points, bands at 20 k-points) on 16 vCPUs, summing to 7.2 min.", "r²SCAN+rVV10 single point with band energies, 2 runs (8 atoms, bands at 1 k-point): 15 s (75 k-points) and 18 s (100 k-points) on 4 vCPUs (AMD EPYC).", "HSE06 single point with band energies (8 atoms, 75 k-points, bands at 1 k-point): 36 s on 16 vCPUs (AMD EPYC).", "HSE06 single point, 6 runs (24 atoms, 9 k-points, cell with vacuum): 6.3 to 8.0 min each on 16 vCPUs (AMD EPYC), summing to 43 min.", "Together these used 21 vCPU-hours.", "These runs were for 6 cuts of its faces together."]}}